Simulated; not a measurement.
{"formula": "KBCF6", "space_group": "P2_1/c", "property": "band gap under pressure", "method": {"name": "r²SCAN, from cells of slightly less and more volume with the shape and atoms relaxed, at 0 K", "program": "dft", "known_error": "In our tests of r²SCAN on nine mostly stiff crystals without moments, the gap's dE/d ln V was on average 1.0 eV from the measured one and its dE/dP 7 meV per GPa, though a soft crystal's error per GPa can be many times that."}, "notes": ["The remaining notes are on the crystal's structure and ground state.", "The gap of a halide in r²SCAN is typically 25 to 35% too narrow, by our tests."], "values": {"gap_slope_with_pressure_meV_per_GPa": 242, "gap_slope_with_log_volume_eV": -4.41, "least_direct_gap_slope_with_log_volume_eV": -4.65, "hydrostatic_bulk_modulus_GPa": 18.2}, "structure": {"cell": {"a": 4.776, "b": 16.272, "c": 6.283, "beta": 102.85}, "sites": [["K", "4e", 0.1891, 0.1547, 0.226], ["B", "4e", 0.2769, 0.6618, 0.8431], ["C", "4e", 0.3844, 0.5814, 0.7266], ["F", "4e", 0.0298, 0.6946, 0.7057], ["F", "4e", 0.1983, 0.5168, 0.7066], ["F", "4e", 0.2206, 0.6379, 0.0441], ["F", "4e", 0.3581, 0.0522, 0.6653], ["F", "4e", 0.4118, 0.5969, 0.517], ["F", "4e", 0.5029, 0.2209, 0.6169]], "relaxed_in": "r²SCAN", "starting_structure": "a measured one from the Crystallography Open Database"}, "ground_state": {"method": "r²SCAN", "program": "dft", "energy_above_hull_meV_per_atom": 219, "band_gap_eV": 8.05, "magnetic_order": "none"}, "notes_on_the_results": {"notes": ["With 2% less and more volume (steps of 0.02 in ln V), and the shape and atoms relaxed, the pressure changes by +0.39 and −0.34 GPa, which is a bulk modulus of 18.2 GPa. Each 1% of volume changes a by 0.42%, b by 0.34% and c by 0.20%, and the angles too.", "The r²SCAN gap changes by +88 meV when squeezed and by −88 meV when stretched, so dE/d ln V is −4.41 eV and dE/dP is 242.3 meV per GPa.", "The least direct gap changes by +93 meV when squeezed and by −93 meV when stretched, so its dE/d ln V is −4.65 eV and its dE/dP is 255.6 meV per GPa."]}, "run_times": {"this_property": ["r²SCAN relaxation in a fixed cell, 9 runs (36 atoms, 96 k-points): from 42 s (7 steps) to 2.5 min (6 steps) on 16 vCPUs, summing to 12 min.", "r²SCAN single point with band energies, 3 runs (36 atoms, 20 k-points, bands at 56 k-points): 20 to 35 s each on 16 vCPUs (Intel Xeon), summing to 79 s.", "Together these used 3.5 vCPU-hours."]}}